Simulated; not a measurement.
{"formula": "C10H10BCl2F4Mo", "space_group": "Pmmn", "property": "effective masses", "method": {"name": "r²SCAN+rVV10 without spin–orbit coupling or phonons, as the bare bands' conductivity masses, averaged over each edge's carriers at 300 K", "program": "The DFT code and BoltzTraP2 26.3.1"}, "notes": ["A carrier's mass is the harmonic mean over directions.", "The distance to the next band is the least at one k-point, among the states within 0.1 eV of the edge.", "The moments are held in their order, which a real crystal may have lost at 300 K. Another order, even of nearly the same energy, can halve or double a heavy mass.", "Values are capped at 50 mₑ. A heavier mass is only rough, and the interpolation's noise can make it far too light.", "Coordinates of k are in the reciprocal axes of the conventional cell.", "The remaining notes are on the crystal's structure and ground state.", "Without a U, the gap in r²SCAN+rVV10 of a compound with moments on an open d shell can be several times too narrow.", "r²SCAN+rVV10 can choose the wrong magnetic order, or give one to a crystal that really has none."], "caution": "Some of these results are doubtful; see the notes after them.", "structure": {"origin_choice": 2, "cell": {"a": 8.927, "b": 9.459, "c": 6.846}, "sites": [["Mo", "2a", 0.25, 0.25, 0.1931], ["B", "2b", 0.25, 0.75, 0.6132], ["C", "4e", 0.25, 0.0062, 0.1513], ["C", "8g", 0.1212, 0.04, 0.2644], ["C", "8g", 0.17, 0.0974, 0.4432], ["H", "4e", 0.25, 0.5374, 0.0054], ["H", "8g", 0.0061, 0.031, 0.2183], ["H", "8g", 0.099, 0.1346, 0.5596], ["Cl", "4f", 0.0647, 0.25, 0.9385], ["F", "4e", 0.25, 0.6283, 0.7311], ["F", "4f", 0.6218, 0.25, 0.5047]], "relaxed_in": "r²SCAN+rVV10", "starting_structure": "a measured one from the Crystallography Open Database"}, "values": {"electron_mass_mₑ": "over 50", "electron_masses_by_direction_mₑ": {"along b": "over 50", "along c": "over 50", "along a": "over 50"}, "electron_density_of_states_mass_mₑ": 24, "effective_density_of_conduction_states_at_300_K_per_cm3": 2.9e+21, "conduction_bottom_at": "zone-boundary point k = (0, 0, 0.5)", "distance_to_the_next_conduction_band_of_its_spin_eV": 0.78, "hole_mass_mₑ": "over 50", "hole_masses_by_direction_mₑ": {"along c": "over 50", "along a": "over 50", "along b": "over 50"}, "hole_density_of_states_mass_mₑ": 20, "effective_density_of_valence_states_at_300_K_per_cm3": 2.2e+21, "valence_top_at": "zone-boundary point k = (0.5, 0.5, 0)", "distance_to_the_next_valence_band_of_its_spin_eV": 0.63}, "ground_state": {"method": "r²SCAN+rVV10", "program": "dft", "energy_above_hull_meV_per_atom": 113, "magnetic_order": "antiferromagnetic", "kind_of_order_is_decided_in_this_method": false}, "notes_on_the_results": {"notes": ["The conduction band comes within 0.02 eV of its bottom at Γ too.", "Electrons, whose edge lies at the zone-boundary point k = (0, 0, 0.5): 940 mₑ along b, 1100 along c and 2200 along a, with a harmonic mean of 1200. Their band comes within 0.02 eV of that edge at Γ, where the gap counts as direct. Their density-of-states mass, with all bands and valleys, is 23.6 mₑ. At the edge's own wavevector, the next band of its spin lies 0.97 eV higher. Among the states within 0.1 eV of the edge, that vertical distance falls to about 0.78 eV.", "The valence band comes within 0.02 eV of its top at Γ too.", "Holes, whose edge lies at the zone-boundary point k = (0.5, 0.5, 0): 84 mₑ along c, 580 along a and 940 along b, with a harmonic mean of 200. Their band comes within 0.02 eV of that edge at Γ, where the gap counts as direct. Their density-of-states mass, with all bands and valleys, is 19.9 mₑ. At the edge's own wavevector, the next band of its spin lies 0.78 eV lower. Among the states within 0.1 eV of the edge, that vertical distance falls to about 0.63 eV.", "The gap of these bands, 1.61 eV, is well under HSE06's, 2.71, so their edges may be other states than the real ones, or have other shapes.", "The remaining notes are on the crystal's structure and ground state.", "Its volume ends 5% smaller than in the measured structure from which it began. The calculation leaves out thermal and zero-point expansion.", "The magnetic order is undecided, since the lowest states are too close to rank with confidence.", "The gap depends on the order: in r²SCAN+rVV10 and on the same k-points, another state, with a net moment of 1.0 μB per formula unit, has a gap that is 0.13 eV narrower."], "on_the_method": {"known_error": "We have no test on magnets or on crystals of molecules or on bands as narrow as its electrons' and holes', whose masses depend strongly on the functional, and whose real carriers often hop as small polarons."}}, "run_times": {"this_property": ["r²SCAN+rVV10 single point with band energies, 4 runs (56 atoms, 72 k-points, spin-polarised): from 36 s (bands at 26 k-points) to 6.4 min (bands at 320 k-points) on 16 vCPUs, summing to 11 min.", "BoltzTraP2, band interpolation and Boltzmann transport (56 atoms, 4 bands, 26 irreducible k-points): 2 s on 4 vCPUs (AMD EPYC).", "Together these used 3.0 vCPU-hours."]}}